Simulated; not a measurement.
{"formula": "PdSiSeS2", "space_group": "C2/m", "property": "refractive index and optical absorption", "method": {"name": "r²SCAN+rVV10 by independent particles, moved to HSE06's gap, without excitons, local fields, phonons or spin–orbit coupling", "program": "dft", "known_error": "In our tests on 54 crystals with direct gaps over 1.2 eV, it missed the refractive index measured below the gap by 3% on average, while Abbe numbers were about a quarter too high, and absorption near the edge was often only half the measured."}, "notes": ["Local fields would lower the index and the absorption most for light polarised perpendicular to its chains.", "The onsets share the error of HSE06's gap. In our tests on nine compounds of Pd, Pt or Ir without moments, none an oxide, fluoride or chloride, HSE06 missed the measured gap by 0.3 eV on average, either way.", "Coordinates of k are in the reciprocal axes of the conventional cell.", "The remaining notes are on the crystal's structure and ground state.", "The gap in r²SCAN+rVV10 is typically 20 to 30% too narrow, by our tests."], "structure": {"cell": {"a": 14.176, "b": 3.437, "c": 9.338, "beta": 107.19}, "sites": [["Pd", "4i", 0.1136, 0, 0.484], ["Si", "4i", 0.4137, 0, 0.1939], ["Se", "4i", 0.4177, 0, 0.7092], ["S", "4i", 0.1267, 0, 0.953], ["S", "4i", 0.3258, 0, 0.3427]], "relaxed_in": "r²SCAN+rVV10", "starting_structure": "a calculated one from the Open Quantum Materials Database"}, "values": {"refractive_index_at_long_wavelengths": 2.67, "electronic_permittivity": 7.14, "refractive_index_at_589_nm": 2.96, "refractive_index_at_589_nm_by_polarisation": {"at 5° from a": 2.5, "along b": 3.13, "nearly perpendicular to the ab plane": 3.2}, "birefringence_at_long_wavelengths": 0.49, "birefringence_at_589_nm": 0.709, "abbe_number": null, "onset_of_direct_absorption_at_1_per_μm_eV": 2.51, "onset_above_band_gap_eV": 0.29, "onset_of_direct_absorption_at_10_per_μm_eV": 2.74, "direct_absorption_at_589_nm_per_μm": 0, "efficiency_of_an_ideal_solar_cell_0.5_μm_thick_by_direct_absorption_percent": 10.7}, "ground_state": {"method": "r²SCAN+rVV10", "program": "dft", "energy_above_hull_meV_per_atom": 36, "magnetic_order": "none"}, "notes_on_the_results": {"notes": ["Every transition is moved up by 0.89 eV, which makes the least direct gap 2.42 eV, as in HSE06. The band gap in HSE06 is 2.22 eV, and without phonons nothing is absorbed between the two.", "The transition across r²SCAN+rVV10's least direct gap, at a point near k = (0.05, 0.21, −0.5), is forbidden or nearly so: its Kane energy 2|p|²/m is under 0.01 eV. The first transition at that point whose mean Kane energy is 1 eV or more lies 0.24 eV higher.", "Some polarisation reaches 1 per μm at 2.49 eV, and at 2.60 eV all of them do, a spread of 0.11 eV. The first polarisation lies nearly perpendicular to the ab plane and the last along b, 90° apart.", "Up to 9 eV, the mean ε₂, smoothed by 0.1 eV, has peaks of 11 at 3.9 eV, 6.7 at 5.9 eV and 8.5 at 7.0 eV.", "The mean index rises by 0.4177 from 656 to 486 nm, for an Abbe number of 4.7, which doesn't count, since the crystal absorbs at or near those wavelengths.", "Sunlight (AM1.5G) offers 10.3 mA/cm² above the band gap of 2.22 eV, of which a film 500 nm thick on a mirror, with no reflection at its front, absorbs 6.1 by direct transitions. With only the radiative loss of a perfect absorber with that gap, a film's efficiency would be 10.7%."]}, "run_times": {"this_property": ["HSE06 single point with band energies (10 atoms, 81 k-points, bands at 8 k-points): 35 s on 16 vCPUs (AMD EPYC).", "r²SCAN+rVV10 single point with independent-particle optics, 2 runs (10 atoms, 96 k-points): 25 s (1 k-point for the optics, 27 empty bands) and 4.3 min (52 empty bands, k·p interpolation between the k-points) on 4 vCPUs (AMD EPYC).", "Together these used 28 vCPU-minutes."]}}